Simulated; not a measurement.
{"formula": "Sc3Ge2S", "space_group": "Immm", "property": "optical response and colour of a metal", "method": {"name": "r²SCAN", "program": "dft", "known_error": "In our tests on 21 metals, its reflectance near 633 nm missed the measured one by 4 percentage points in the median, but by 19 to 28 in copper, TiN and AuAl₂, and in an earlier test by 38 in VN."}, "notes": ["The spectrum is that of independent particles, without local fields or spin–orbit coupling. The free electrons' damping isn't calculated, but taken as 0.1 eV. The transitions between bands are smeared by 0.1 eV, and their lifetimes, which would smooth peaks and dips, are left out.", "A reflectance is a flat surface's at normal incidence, and the colour is that of its mirror reflection in daylight. They and ε are means over polarisations. The film is free-standing and has that mean ε, and the sunlight is AM1.5G. The sphere is far smaller than the wavelength, and a value for a range is a mean over photon energy.", "The lowest plasmon is taken as the first energy at which ε₁ rises through zero with an ε₂ under 2, or under 5 if that zero is sharp. The strongest peak of energy loss can lie far higher. Over 8 eV ε₁ often grazes zero, so the plasmon can be many eV wide, and another zero could have counted. Its energy hasn't been tested against measurement."], "values": {"unscreened_plasma_energy_of_free_electrons_eV": 3.73, "least_unscreened_plasma_energy_over_polarisations_eV": 2.76, "polarisation_of_plasmon_and_onset": "along a", "lowest_plasmon_eV": 17.47, "interband_onset_eV": null, "reflectance_percent": {"450 nm": 42, "550 nm": 40, "633 nm": 41, "650 nm": 42}, "permittivity_at_633_nm": {"ε1": 3.2, "ε2": 11}, "interband_ε2": {"0.5 eV": 33, "0.75 eV": 21, "1 eV": 14, "1.25 eV": 16, "1.5 eV": 15, "2 eV": 11, "3 eV": 11, "5 eV": 6.3}, "colour_CIELAB": {"L*": 70, "a*": 1, "b*": -1, "C*": 1}, "sunlight_absorbed_by_an_opaque_piece_percent": 52, "daylight_through_a_10_nm_film_percent": 37, "width_of_hyperbolic_range_eV": 0.0, "absorption_of_a_small_sphere_in_water_um2_per_um3": {"400 to 700 nm": 18, "700 to 1350 nm": 8.5}, "mean_interband_ε2_from_800_to_2500_nm": 18}, "structure": {"cell": {"a": 3.659, "b": 5.446, "c": 11.955}, "sites": [["Sc", "2a", 0, 0, 0], ["Sc", "4i", 0, 0, 0.3397], ["Ge", "4j", 0.5, 0, 0.1677], ["S", "2d", 0.5, 0, 0.5]], "relaxed_in": "r²SCAN", "starting_structure": "a calculated one from the Alexandria database"}, "ground_state": {"method": "r²SCAN", "program": "dft", "energy_above_hull_meV_per_atom": 81, "magnetic_order": "none"}, "notes_on_the_results": {"notes": ["The free electrons' plasma energy is 3.73 eV (4.6 along a, 3.5 along b and 2.8 along c). The plasmon is given for light polarised along a, where the crystal conducts best. That polarisation's ε₁ first rises through zero at 2.04 eV, but with an ε₂ of 9.9 that is too damped to count as a plasmon. The lowest zero that is sharp, or has little loss, is the plasmon at 17.47 eV.", "For light polarised along a, the ε₂ of the transitions between bands is already over 1 at 0.3 eV, the lowest energy that is looked at, so no onset is given. A clear window, in which it stays under 1 just above the plasmon, is looked for only where the plasmon lies under 5 eV.", "At 633 nm, by axis, ε is −0.73 + 9.9i along a, 5.1 + 12i along b and 5.3 + 12i along c. Depending on the polarisation, it reflects 44% along a, 40% along b and 40% along c, a contrast of 4 points.", "The absorption of a small sphere of it in water has no strong, clear peak between 0.5 and 5 eV, but rises to 65 μm² per μm³ by 5 eV. The sphere's plasmon needs ε₁ near −3.5 and a small ε₂.", "From 1.01 eV to 2.04 eV, ε₁ is negative for one polarisation and positive for another, and that is the widest of several such stretches. But to count as hyperbolic it has to be larger in size than ε₂ in both, and no such range is 0.05 eV wide. Within that stretch it comes nearest at 1.50 eV, where ε is −6.3 + 17i along a, 2.5 + 14i along b and 5.3 + 15i along c."]}, "run_times": {"this_property": ["r²SCAN single point with independent-particle optics (6 atoms, 480 k-points, 50 empty bands): 30 min on 4 vCPUs (AMD EPYC)."]}}